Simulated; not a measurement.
{"formula": "Mg3BeAl8O16", "space_group": "P6_3mc", "property": "orbital make-up of the electronic states", "method": {"name": "r²SCAN, with Löwdin's projections of the states", "program": "our DFT code", "known_error": "In our tests on 61 crystals, our DFT code and VASP agreed within 0.05 eV on a centre and 1 point on a share nine times in ten, but another choice of orbitals often changes a share by 10 to 60% of itself, and typically moves a centre by 0.1 eV, or by 0.3 for an early metal's d and 0.7 for a metal's p."}, "notes": ["Our DFT code projects the states on free atoms' orbitals, made orthogonal by Löwdin's method, and our own script averages over energy, so counts and shares are approximate.", "A shell's centre is the mean energy of the middle 80% of its filled states, over all its element's atoms, and its marks are the means around their 10% and 90% points. Its count includes its share of the bonds, so a formally empty shell has one too.", "What a shell has below the lowest energy that is counted, as in the 2s bands of N, O and F, is left out, so its count can be short.", "Energies are from the valence-band top, and states are counted down to −12 eV. A shell may have gaps between its marks, so its centre is a mean and needn't be a level. Weight in a distant band can pull a mark far out, and the centre too.", "The shares of the highest filled and the lowest empty state are means over any states that are degenerate with them. Those within 0.3 eV can differ, since a flatter band nearby can outweigh that state.", "The remaining notes are on the crystal's structure and ground state.", "The gap in r²SCAN is typically 20 to 30% too narrow, by our tests."], "caution": "Some of these results are doubtful; see the notes after them.", "structure": {"cell": {"a": 5.662, "c": 18.38}, "sites": [["Mg", "2a", 0, 0, 0], ["Mg", "2b", "1/3", "2/3", 0.0625], ["Mg", "2b", "1/3", "2/3", 0.2504], ["Be", "2b", "1/3", "2/3", 0.7996], ["Al", "2a", 0, 0, 0.2899], ["Al", "2b", "1/3", "2/3", 0.5331], ["Al", "6c", 0.165, 0.835, 0.6597], ["Al", "6c", 0.4981, 0.5019, 0.405], ["O", "2a", 0, 0, 0.1052], ["O", "2b", "1/3", "2/3", 0.354], ["O", "2b", "1/3", "2/3", 0.7145], ["O", "2b", "1/3", "2/3", 0.9558], ["O", "6c", 0.1477, 0.8523, 0.219], ["O", "6c", 0.1786, 0.8214, 0.8432], ["O", "6c", 0.1848, 0.8152, 0.466], ["O", "6c", 0.4823, 0.5177, 0.6]], "relaxed_in": "r²SCAN", "starting_structure": "a calculated one from the Materials Project"}, "values": {"filled_shells": {"Al 3p": {"electrons_per_atom": 0.7, "centre_eV": -3.24, "lower_mark_eV": -4.8, "upper_mark_eV": -1.2}, "O 2p": {"electrons_per_atom": 5.2, "centre_eV": -2.18, "lower_mark_eV": -4.8, "upper_mark_eV": -0.5}}, "shares_within_0.3_eV_of_the_valence_band_top_percent": {"O 2p": 97, "Al 3p": 1, "the rest": 2}, "shares_within_0.3_eV_of_the_conduction_band_bottom_percent": {"Al 3p": 3, "O 2p": 3, "the rest": 94}, "shares_of_the_highest_filled_state_percent": {"O 2p": 98, "Al 3p": 1, "the rest": 1}, "shares_of_the_lowest_empty_state_percent": {"Al 3p": 1, "O 2p": 1, "the rest": 98}}, "ground_state": {"method": "r²SCAN", "program": "our DFT code", "energy_above_hull_meV_per_atom": 24, "magnetic_order": "none"}, "notes_on_the_results": {"notes": ["The rest of the states lies in shells that aren't named, such as most elements' outer s, or in no orbital, as between the atoms. At the conduction-band bottom it is so large that the named shells are a poor description. Most metals' empty p shells aren't projected on, so their neighbours' counts and shares take in part of that weight.", "The remaining notes are on the crystal's structure and ground state.", "The crystal lies 24 meV per atom above another structure of this formula, a measured one (COD 9009303) in space group P6_3mc too but with its atoms arranged differently."]}, "run_times": {"this_property": ["Our DFT code, r²SCAN single point with density of states (56 atoms, 75 k-points, 432-point k-mesh for the density of states): 66 s on 16 vCPUs (AMD EPYC)."]}}